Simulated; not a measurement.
{"material": "amorphous SiO₂/largely crystalline HfO₂ with an oxide layer of 50% Ra and 50% Yb", "family": "dipole layers between amorphous silica and largely crystalline hafnia", "design": {"dopant": "Yb", "codopant": "Ra", "share": 50}, "added_cations_1e14_per_cm2": {"Ra": 3.63, "Yb": 3.63}, "method": "Learned potentials made this structure. NEP89 quenched the two films, and PET-MAD relaxed them, and then, with every mass set to 25 u, melted the middle of the stack at 5000 K, held it at 3200 K for 4.5 ps, cooled it to 1400 K in 9 ps and then to 100 K, and relaxed it. r²SCAN in VASP at 420 eV (PAW, Γ point, dipole correction) then relaxed it for up to 12 steps, towards 0.12 eV/Å. Atoms tagged 0 stayed where the potentials put them, and those tagged 2 moved as one body. A threshold shift is the vacuum step of a blank, which is the same stack with a layer of HfO₂, less this stack's. The learned potential is poor for open 4f shells, so it melted Lu in place of Yb, and only the DFT relaxation tells the two apart. There Yb is trivalent, with its 4f electrons held in the core, so their levels are left out of the gap. Our DFT code has no PAW file of Eu, Gd or Yb with 4f in the core, so VASP calculated these cells. The undoped ones are our DFT code's.", "check_against_measurements": "This method missed its check: for six elements, differences between mean shifts were 0.32 V off, where 0.25 was allowed and predicting no change gives 0.44. That supports a large change's direction, and not its size. The other quantities are unchecked. No measured shift was compared for Ra. No measured shift was compared for Yb.", "limits": "There is no silicon channel, gate metal or fixed charge, and the layer was put at the interface by hand. The potentials have no explicit long-range electrostatics. PET-MAD's energies favour large dipoles more than r²SCAN's do, so it probably exaggerates differences between layers. The slab's free faces can set its gap. The melt's height is fixed by an assumed volume for each oxide, which the added thickness mostly repeats.", "note": "This is one small glass. Its step scatters from glass to glass by 0.6 to 1.2 V, depending on the layer, so only the mean of many is a prediction. A state's shares are of its weight inside VASP's PAW spheres, and another division would give other shares.", "zero_of_the_shifts": "The blank only adds HfO₂ to HfO₂, which should shift nothing, yet its vacuum step lies 0.26 ± 0.05 V from that of the stack with no layer, for an unknown cause. So the zero of these shifts is unsure by about that much, and those from the blank were mostly more negative than the measured ones.", "threshold_shift_of_all_cells_V": {"mean": -0.791, "standard_error": 0.085, "cells": 128, "mean_from_the_stack_with_no_layer": -0.526}, "r2SCAN": {"vacuum_step_hafnia_less_silica_eV": 1.313, "slab_gap_eV": 3.034, "highest_filled_state_shares": {"Si": 0.0, "O": 0.95, "Hf": 0.05, "Yb": 0.0, "Ra": 0.0}, "lowest_empty_state_shares": {"Si": 0.37, "O": 0.58, "Hf": 0.0, "Yb": 0.04, "Ra": 0.0}, "threshold_shift_V": -3.092, "largest_force_left_eV_per_angstrom": 0.088, "dopants": {"Ra": {"effective_coordination_number": 5.72, "oxygen_bond_angstrom": 2.778, "share_of_its_oxygens_on_Si": 0.3, "share_of_its_oxygens_on_Hf": 0.78}, "Yb": {"effective_coordination_number": 4.56, "oxygen_bond_angstrom": 2.156, "share_of_its_oxygens_on_Si": 0.64, "share_of_its_oxygens_on_Hf": 0.29}}, "Si_O_Si_bridges": 41, "oxygens_on_one_Si": 13, "O_O_bonds": 0}, "structure_from_the_learned_potentials": {"cell_angstrom": [10.5, 10.5, 30.0], "elements": "Si O O Si O O O O O O O O O O Si O O O O Si O Si O Si O O O Si O O Si O Si Si O O O O O Si O O Si Si Si Si Si O O O O O O Si Si O O O Si Si Si Si O O O O O O Si Si O O O O O Hf O O Hf Hf O O O Hf Hf O Hf O Hf O O Hf O O O O O O O O O O Hf Hf O Hf O Hf Hf Hf O O Hf O O O O O O O O Hf O O O O O O Hf O O Hf O Hf Hf O Hf O Hf Hf Hf O O O O O Yb Yb Yb Ra Ra O O O O O Ra O O Ra O Yb", "tags": "011000001100101101111111010100100110011011101011111001101100001100000110122221121212221222111222221221211121111121112211121121211222111122212122111111111111111111", "positions_angstrom": [[5.218, 5.362, 8.176], [1.708, 6.515, 11.972], [8.119, 5.403, 9.96], [4.324, 3.213, 6.287], [1.137, 1.319, 6.103], [6.629, 0.207, 6.306], [0.399, 10.289, 8.257], [4.559, 6.758, 7.617], [9.553, 3.294, 9.274], [3.291, 0.517, 14.825], [2.836, 3.386, 5.646], [2.194, 7.564, 6.833], [0.911, 8.277, 10.12], [7.838, 1.337, 8.423], [2.964, 3.484, 8.917], [0.209, 5.649, 10.056], [4.456, 1.588, 6.416], [8.993, 9.132, 9.944], [5.609, 6.628, 12.338], [0.042, 1.964, 11.676], [5.528, 5.174, 9.749], [4.436, 9.753, 9.646], [3.642, 0.087, 10.799], [6.861, 4.526, 10.459], [0.028, 6.51, 5.685], [1.391, 1.663, 10.791], [10.154, 7.907, 7.838], [0.532, 6.958, 11.02], [5.563, 3.87, 5.411], [4.366, 4.037, 7.71], [3.038, 1.576, 10.952], [4.326, 9.26, 6.465], [7.028, 4.199, 6.113], [9.507, 4.92, 9.282], [9.577, 7.276, 11.732], [3.38, 8.829, 8.829], [7.637, 2.713, 6.321], [5.362, 8.71, 10.48], [3.373, 2.5, 12.217], [1.472, 2.885, 6.382], [5.201, 4.551, 14.069], [7.272, 8.603, 12.108], [5.667, 8.234, 12.024], [0.607, 7.782, 6.515], [6.241, 5.405, 13.225], [0.201, 0.11, 6.636], [8.778, 8.689, 11.52], [6.93, 4.43, 12.072], [10.452, 3.553, 12.036], [9.522, 9.718, 12.484], [4.622, 8.871, 13.066], [1.792, 2.91, 7.973], [9.182, 0.542, 6.325], [1.624, 5.577, 14.769], [8.412, 2.199, 9.656], [9.522, 5.233, 7.734], [7.042, 2.977, 10.051], [2.742, 4.698, 9.852], [10.381, 8.952, 9.07], [7.81, 1.194, 6.821], [5.103, 0.162, 6.858], [3.623, 8.076, 7.404], [3.682, 2.243, 9.594], [9.168, 1.462, 10.906], [5.194, 0.178, 8.465], [0.514, 9.245, 5.801], [6.644, 5.122, 7.408], [0.252, 3.848, 5.909], [9.777, 5.136, 6.147], [10.379, 10.326, 13.713], [7.549, 5.794, 14.1], [8.309, 4.967, 5.425], [0.494, 1.772, 20.195], [5.43, 8.616, 22.764], [5.431, 5.897, 22.58], [1.933, 7.152, 24.161], [1.932, 5.898, 22.58], [4.271, 8.969, 16.023], [1.458, 5.951, 18.015], [5.428, 1.896, 24.153], [4.506, 0.815, 18.34], [3.678, 0.603, 24.518], [5.622, 4.259, 18.126], [7.179, 9.734, 23.05], [0.18, 4.489, 23.067], [1.927, 3.371, 22.771], [4.761, 0.399, 16.383], [7.177, 3.044, 24.587], [8.927, 1.896, 24.155], [8.93, 3.375, 22.774], [2.084, 3.935, 18.598], [9.181, 5.873, 20.347], [7.279, 10.363, 20.75], [7.179, 8.298, 24.583], [1.923, 0.648, 22.566], [8.934, 5.902, 22.586], [8.927, 0.649, 22.567], [1.932, 8.618, 22.763], [8.927, 2.968, 15.25], [0.178, 3.043, 24.589], [5.428, 0.645, 22.565], [8.625, 7.714, 19.614], [3.68, 4.486, 23.06], [1.928, 0.265, 20.38], [8.854, 4.881, 18.687], [7.238, 3.711, 19.233], [3.681, 8.3, 24.582], [0.047, 8.55, 19.04], [4.173, 2.876, 18.549], [1.804, 3.494, 20.541], [0.613, 6.708, 19.78], [1.645, 9.741, 18.751], [5.431, 7.15, 24.162], [3.782, 2.512, 16.582], [0.101, 4.463, 20.987], [9.189, 10.072, 18.601], [7.177, 0.602, 24.522], [3.683, 5.855, 24.534], [5.78, 2.344, 19.876], [9.379, 10.474, 14.977], [3.212, 6.593, 18.082], [3.681, 9.735, 23.046], [7.384, 4.794, 20.874], [0.116, 9.761, 20.902], [7.181, 5.855, 24.54], [6.795, 10.482, 16.97], [8.931, 8.621, 22.772], [3.502, 4.448, 20.917], [9.107, 0.762, 20.326], [5.43, 3.37, 22.768], [0.188, 5.856, 24.543], [1.927, 1.896, 24.154], [0.106, 5.653, 14.138], [5.357, 0.372, 20.247], [7.362, 8.973, 18.368], [1.318, 4.957, 16.259], [0.182, 9.736, 23.048], [0.175, 0.602, 24.523], [8.933, 7.153, 24.168], [3.118, 9.02, 14.413], [7.18, 4.489, 23.065], [3.693, 9.846, 20.95], [3.678, 3.044, 24.583], [0.185, 8.299, 24.582], [2.418, 4.355, 14.003], [2.47, 6.973, 14.838], [1.979, 4.454, 11.893], [7.766, 1.233, 15.545], [9.093, 4.312, 13.702], [5.07, 6.337, 16.318], [9.188, 7.663, 15.344], [1.122, 9.391, 14.064], [8.438, 2.134, 19.099], [5.632, 9.041, 19.258], [5.805, 1.496, 14.94], [7.239, 7.602, 17.039], [0.593, 2.312, 16.872], [0.344, 7.541, 17.329], [0.262, 1.307, 13.145], [4.265, 7.022, 20.386], [3.084, 1.904, 20.11], [4.038, 2.703, 14.359]]}, "structure_after_r2SCAN": {"cell_angstrom": [10.5, 10.5, 30.0], "elements": "Si O O Si O O O O O O O O O O Si O O O O Si O Si O Si O O O Si O O Si O Si Si O O O O O Si O O Si Si Si Si Si O O O O O O Si Si O O O Si Si Si Si O O O O O O Si Si O O O O O Hf O O Hf Hf O O O Hf Hf O Hf O Hf O O Hf O O O O O O O O O O Hf Hf O Hf O Hf Hf Hf O O Hf O O O O O O O O Hf O O O O O O Hf O O Hf O Hf Hf O Hf O Hf Hf Hf O O O O O Yb Yb Yb Ra Ra O O O O O Ra O O Ra O Yb", "tags": "011000001100101101111111010100100110011011101011111001101100001100000110122221121212221222111222221221211121111121112211121121211222111122212122111111111111111111", "positions_angstrom": [[5.218, 5.362, 8.176], [1.773, 6.564, 11.892], [8.112, 5.415, 9.951], [4.324, 3.213, 6.287], [1.137, 1.319, 6.103], [6.629, 0.207, 6.306], [0.399, 10.289, 8.257], [4.559, 6.758, 7.617], [9.542, 3.31, 9.247], [3.47, 0.768, 14.811], [2.836, 3.386, 5.646], [2.194, 7.564, 6.833], [0.941, 8.299, 10.085], [7.838, 1.337, 8.423], [2.942, 3.495, 8.944], [0.214, 5.699, 10.002], [4.456, 1.588, 6.416], [9.012, 9.172, 9.94], [5.705, 6.774, 12.326], [0.059, 2.062, 11.658], [5.526, 5.183, 9.743], [4.421, 9.777, 9.663], [3.61, 0.134, 10.79], [6.855, 4.552, 10.482], [0.028, 6.51, 5.685], [1.421, 1.766, 10.784], [10.154, 7.907, 7.838], [0.56, 6.982, 10.989], [5.563, 3.87, 5.411], [4.366, 4.037, 7.71], [3.066, 1.644, 10.981], [4.326, 9.26, 6.465], [7.028, 4.199, 6.113], [9.507, 4.938, 9.288], [9.593, 7.29, 11.682], [3.38, 8.829, 8.829], [7.637, 2.713, 6.321], [5.388, 8.798, 10.506], [3.417, 2.599, 12.218], [1.472, 2.885, 6.382], [5.257, 4.758, 14.114], [7.351, 8.775, 12.111], [5.746, 8.382, 12.062], [0.607, 7.782, 6.515], [6.309, 5.552, 13.239], [0.201, 0.11, 6.636], [8.858, 8.75, 11.539], [6.897, 4.507, 12.083], [10.477, 3.657, 11.992], [9.756, 9.712, 12.436], [4.748, 9.059, 13.116], [1.792, 2.91, 7.973], [9.182, 0.542, 6.325], [1.765, 5.828, 14.778], [8.409, 2.216, 9.657], [9.522, 5.233, 7.734], [7.049, 3.001, 10.069], [2.722, 4.718, 9.857], [10.381, 8.952, 9.07], [7.81, 1.194, 6.821], [5.103, 0.162, 6.858], [3.623, 8.076, 7.404], [3.712, 2.276, 9.595], [9.192, 1.508, 10.904], [5.194, 0.178, 8.465], [0.514, 9.245, 5.801], [6.644, 5.122, 7.408], [0.252, 3.848, 5.909], [9.777, 5.136, 6.147], [10.454, 10.44, 13.717], [7.648, 5.962, 14.051], [8.309, 4.967, 5.425], [0.628, 2.26, 20.246], [5.608, 9.135, 22.793], [5.609, 6.416, 22.608], [2.111, 7.67, 24.19], [2.11, 6.417, 22.608], [4.392, 9.271, 16.096], [1.677, 6.445, 18.018], [5.606, 2.415, 24.182], [4.668, 1.184, 18.41], [3.856, 1.122, 24.546], [5.786, 4.6, 18.122], [7.357, 10.252, 23.079], [0.358, 5.008, 23.096], [2.105, 3.89, 22.8], [4.884, 0.696, 16.464], [7.354, 3.562, 24.616], [9.105, 2.415, 24.184], [9.108, 3.893, 22.803], [2.253, 4.45, 18.659], [9.361, 6.291, 20.369], [7.462, 10.832, 20.837], [7.357, 8.816, 24.612], [2.101, 1.166, 22.595], [9.112, 6.421, 22.614], [9.104, 1.168, 22.595], [2.11, 9.137, 22.792], [8.974, 3.217, 15.242], [0.355, 3.561, 24.618], [5.606, 1.164, 22.594], [8.836, 8.129, 19.668], [3.858, 5.005, 23.089], [2.072, 0.768, 20.421], [9.017, 5.252, 18.716], [7.348, 4.132, 19.307], [3.859, 8.818, 24.611], [0.229, 9.005, 19.064], [4.332, 3.237, 18.538], [2.016, 3.993, 20.59], [0.825, 7.168, 19.776], [1.808, 10.213, 18.822], [5.608, 7.668, 24.191], [3.952, 2.792, 16.605], [0.296, 4.956, 21.022], [9.34, 10.511, 18.664], [7.354, 1.12, 24.551], [3.861, 6.373, 24.563], [5.924, 2.753, 19.898], [9.323, 10.55, 14.86], [3.424, 7.045, 18.09], [3.859, 10.253, 23.075], [7.582, 5.239, 20.911], [0.283, 10.245, 20.947], [7.359, 6.374, 24.569], [6.895, 10.851, 17.054], [9.109, 9.139, 22.801], [3.68, 4.94, 20.982], [9.27, 1.19, 20.395], [5.608, 3.889, 22.797], [0.366, 6.374, 24.572], [2.104, 2.415, 24.183], [0.266, 5.809, 14.068], [5.531, 0.783, 20.297], [7.54, 9.369, 18.463], [1.376, 5.411, 16.308], [0.36, 10.255, 23.077], [0.353, 1.12, 24.552], [9.111, 7.672, 24.197], [3.26, 9.283, 14.496], [7.357, 5.007, 23.094], [3.837, 10.375, 20.997], [3.856, 3.562, 24.612], [0.363, 8.818, 24.61], [2.517, 4.54, 14.055], [2.638, 7.209, 14.766], [2.037, 4.52, 11.983], [7.872, 1.439, 15.535], [9.212, 4.518, 13.694], [5.311, 6.652, 16.371], [9.358, 7.822, 15.41], [1.251, 9.633, 14.168], [8.577, 2.57, 19.167], [5.834, 9.458, 19.385], [5.916, 1.757, 14.984], [7.44, 8.017, 17.14], [0.214, 3.045, 17.421], [0.548, 8.041, 17.362], [0.272, 1.422, 13.118], [4.193, 7.59, 20.52], [3.213, 2.397, 20.1], [4.104, 2.905, 14.44]]}, "run_times": ["melt and quench of 2 cells with the learned potential PET-MAD, 64 runs (162 atoms): 2,057 to 6,083 s each on 4 vCPUs (AMD EPYC, Intel Xeon).", "r²SCAN relaxation in VASP, 128 runs (162 atoms): 1,213 to 7,098 s each on 16 vCPUs (AMD EPYC, Intel Xeon).", "HSE06 single point in VASP, 4 runs (162 atoms): 1,849 to 2,240 s each on 16 vCPUs (AMD EPYC, Intel Xeon)."]}